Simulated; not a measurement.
{"formula": "Na5NbS4Cl2", "space_group": "Amm2", "property": "effective masses", "method": {"name": "r²SCAN+rVV10 without spin–orbit coupling or phonons, as the bare bands' conductivity masses, averaged over each edge's carriers at 300 K", "program": "The DFT code and BoltzTraP2 26.3.1", "known_error": "In our tests against HSE06 with spin–orbit coupling, r²SCAN's mean masses were 8% off for the electrons of 12 semiconductors and 13% off for the holes of nine, which were mostly too light."}, "notes": ["A carrier's mass is the harmonic mean over directions.", "The distance to the next band is the least at one k-point, among the states within 0.1 eV of the edge.", "Coordinates of k are in the reciprocal axes of the conventional cell.", "The remaining notes are on the crystal's structure and ground state.", "The gap in r²SCAN+rVV10 is typically 20 to 30% too narrow, by our tests."], "structure": {"cell": {"a": 8.005, "b": 11.063, "c": 6.737}, "sites": [["Na", "2a", 0, 0, 0], ["Na", "8f", 0.2514, 0.1957, 0.4849], ["Nb", "2b", 0.5, 0, 0.9633], ["S", "4c", 0.2713, 0, 0.7613], ["S", "4e", 0.5, 0.1641, 0.1695], ["Cl", "4d", 0, 0.1955, 0.2192]], "relaxed_in": "r²SCAN+rVV10", "starting_structure": "a calculated one from the Alexandria database"}, "values": {"electron_mass_mₑ": 1.6, "electron_masses_by_direction_mₑ": {"along b": 1.1, "along c": 1.2, "along a": 7.4}, "electron_density_of_states_mass_mₑ": 2.0, "effective_density_of_conduction_states_at_300_K_per_cm3": 7.1e+19, "conduction_bottom_at": "zone-boundary point k = (0, 1, 0)", "distance_to_the_next_conduction_band_eV": 0.0, "hole_mass_mₑ": 1.4, "hole_masses_by_direction_mₑ": {"along b": 0.55, "along c": 3.4, "along a": 38}, "hole_density_of_states_mass_mₑ": 2.8, "effective_density_of_valence_states_at_300_K_per_cm3": 1.2e+20, "valence_top_at": "zone-boundary point k = (0.5, 1, 0)", "distance_to_the_next_valence_band_eV": 0.22}, "ground_state": {"method": "r²SCAN+rVV10", "program": "dft", "energy_above_hull_meV_per_atom": 42, "magnetic_order": "none"}, "run_times": {"this_property": ["r²SCAN+rVV10 single point with band energies, 5 runs (12 atoms, 36 k-points): from 9 s (bands at 40 k-points) to 24 s (bands at 252 k-points) on 16 vCPUs, summing to 81 s.", "r²SCAN+rVV10 single point with band energies (12 atoms, 36 k-points, bands at 9 k-points): 7 s on 4 vCPUs (AMD EPYC).", "BoltzTraP2, band interpolation and Boltzmann transport (12 atoms, 5 bands, 430 irreducible k-points): 12 s on 4 vCPUs (AMD EPYC).", "Together these used 23 vCPU-minutes."]}}